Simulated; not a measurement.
{"formula": "Rb3Mg2NpS6", "space_group": "C2/m", "property": "band gap", "method": {"name": "HSE06, without phonons or spin–orbit coupling", "program": "dft", "known_error": "We have no test on such magnets, and in our tests on four magnetic dioxides of actinides HSE06 missed the measured gap by 0.3 eV on average."}, "notes": ["Whether the gap is direct is judged in the zone of the magnetic cell, which is twice as large as the crystal's primitive cell and folds its bands.", "Spin–orbit coupling, which is left out, splits a partly filled f shell, and may change this gap markedly.", "The remaining notes are on the crystal's structure and ground state.", "A partly filled 5f shell has several states in r²SCAN, and a calculation can end in one that is up to 0.1 eV per atom above the lowest, with another gap and another ranking of the magnetic orders.", "The ground state's moments on neptunium are the spins alone, without the orbital moments that spin–orbit coupling brings. The real moments on neptunium, and their order, may be quite different, or they may vanish.", "r²SCAN puts the filled 5f levels of neptunium too high and the empty ones too low, so the real gap may be much wider than r²SCAN's.", "r²SCAN+rVV10 can choose the wrong magnetic order, or give one to a crystal that really has none."], "caution": "The crystal's structure or ground state is in some doubt; see the notes after the results.", "values": {"band_gap_eV": 1.93, "gap_type": "indirect", "least_direct_gap_eV": 2.03, "band_gap_with_spin_orbit_eV": null}, "structure": {"cell": {"a": 6.718, "b": 11.708, "c": 7.899, "beta": 106.5}, "sites": [["Rb", "2a", 0, 0, 0], ["Rb", "4g", 0, 0.3293, 0], ["Mg", "4h", 0, 0.1665, 0.5], ["Np", "2d", 0, 0.5, 0.5], ["S", "4i", 0.2334, 0, 0.6881], ["S", "8j", 0.2271, 0.3346, 0.6856]], "relaxed_in": "r²SCAN+rVV10", "starting_structure": "a calculated one from the Alexandria database"}, "ground_state": {"method": "r²SCAN+rVV10", "program": "dft", "energy_above_hull_meV_per_atom": 53, "band_gap_eV": 0.89, "band_gap_with_spin_orbit_eV": 0.83, "magnetic_order": "antiferromagnetic", "kind_of_order_is_decided_in_this_method": false}, "notes_on_the_results": {"notes": ["HSE06 with spin–orbit coupling isn't set up here for magnets. The change that the coupling makes in r²SCAN+rVV10 would leave a gap of 1.87 eV, but what it does to this partly filled shell there needn't hold in HSE06.", "The remaining notes are on the crystal's structure and ground state.", "The magnetic order is undecided, since the lowest states are too close to rank with confidence.", "The gap depends on the order: in r²SCAN+rVV10 and on the same k-points, another state, with a net moment of 2.0 μB per formula unit, has a gap that is 0.17 eV narrower.", "In its magnetic order, a distortion strains the crystal by up to 0.5%, which is averaged out in the structure that is given."]}, "run_times": {"this_property": ["HSE06 single point with band energies, 2 runs (24 atoms, 18 k-points, bands at 7 k-points, spin-polarised): 23 to 35 min each on 32 vCPUs (Intel Xeon).", "PBEsol+U single point, 2 runs (24 atoms, 6 k-points, spin-polarised): 21 s to 11 min each on 4 vCPUs (Intel Xeon).", "PBEsol+U search for the lowest filling of the orbitals (24 atoms, 6 k-points, spin-polarised, light settings): 8.1 min on 4 vCPUs (Intel Xeon).", "Together these used 32 vCPU-hours."]}}